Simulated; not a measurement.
{"material": "BiGa₀.₇₅Sc₀.₂₅O₃/SrTiO₃ on BiGa₀.₇₅Sc₀.₂₅O₃(001)", "family": "junctions of perovskite oxides", "design": {"substrate": "BiGa0.75Sc0.25O3", "face": "001", "first": "BiGa0.75Sc0.25O3", "second": "SrTiO3"}, "junction": "BiGa₀.₇₅Sc₀.₂₅O₃/SrTiO₃ on BiGa₀.₇₅Sc₀.₂₅O₃(001)", "structure": "perovskite", "substrate": "BiGa₀.₇₅Sc₀.₂₅O₃", "face": "(001)", "method": {"program": "dft", "version": "0.2.0 for most permittivities and relaxations of superlattices", "settings": "PAW at 520 eV. Each layer is relaxed in r²SCAN as a strained bulk crystal. Its band edges are those of a dielectric-dependent hybrid, which is PBE0 with its share of exact exchange set once to the inverse of the layer's electronic permittivity in r²SCAN. r²SCAN adds the shifts from a finer k-mesh and from spin–orbit coupling. The potentials at the atoms of an r²SCAN superlattice line up the two layers, whose middles are held while the interfaces relax, and the barriers are the mean of its two interfaces'."}, "check_against_measurements": {"summary": "The barrier for holes was compared with five measured junctions (Schafranek et al., 2011; Treske et al., 2015; Baniecki et al., 2017; Kim et al., 2019; Hoffmann et al., 2026), which are too few for a verdict. Two of the five are photoemission values that their authors think 0.3 and 0.4 eV too small, and two more junctions were left out since laboratories disagree. Its mean error was 0.58 eV in a value, more than the measured values' mean size of 0.34 eV, and 0.43 eV in a change between two junctions, which beats predicting no change (0.73 eV) only through one of the five. Two barriers calculated as 1.1 eV were measured as 0.16 and 0.30 eV, and one calculated as −0.54 eV as 0.15 eV. HSE06, which hadn't been chosen beforehand, did better on the same five, with 0.37 eV in a value and 0.16 eV in a change. The barrier for electrons did worse than predicting no change, with a mean error of 1.2 eV on six junctions, whose values were derived from valence offsets and gaps, or from tunnelling fits that their authors call underestimates (Kim et al., 2017 and 2019; Cho et al., 2021). Alloys and the gaps are unchecked.", "properties": {"barrier for holes": {"bar": "missed, with too few cases, an error in a change of 0.43 eV, against a bar of 0.35 and 0.73 for predicting no change, and an error in a value of 0.58 eV, against a bar of 0.17", "least_change_taken_as_resolved": "0.75 eV"}}, "failed": {"barrier for electrons": "an error in a change of 0.83 eV, against a bar of 0.13 and 0.27 for predicting no change"}}, "warnings": "An alloy is one small ordered cell, the interfaces are undoped, and the atoms don't vibrate. Whether a layer could be grown, or would relax its strain, separate or take another structure, is untested. Each bulk layer keeps a centre of inversion, so a ferroelectric is calculated unpolarised. The superlattice's free planes can polarise. In five junctions with a titanate, barring their moves in the plane changed the r²SCAN line-up by up to 0.05 eV. Relaxed in the DFT code's r²SCAN, eleven alloys' lattice constants lay from 0.1% below to 0.8% above the interpolated ones, so an alloy's strains can be out by that much. Two B cations in equal amounts are in rock-salt order, whose gap may be far from a random alloy's. The layers share an AO plane at one interface and a BO₂ plane at the other, and the barriers are the mean of the two. Those planes leave no charge even where the cations' valences differ, so any electron gas is left out.", "definitions": "The barrier for electrons is the second layer's conduction edge less the first's, and that for holes is the first's valence edge less the second's. Of the four methods, the last is the result, and the only one that the check against measurements speaks of. The substrate only sets the lattice in the plane. Strain is positive under tension, against a lattice that in an alloy is interpolated linearly between calculated ones.", "barriers_from_the_first_layer_into_the_second_eV": {"r²SCAN": {"electrons": -1.407, "holes": 0.51}, "HSE06": {"electrons": -1.132, "holes": 0.689}, "dielectric-dependent hybrid": {"electrons": -1.149, "holes": 0.709}, "that hybrid with spin–orbit coupling": {"electrons": -0.505, "holes": 0.676}}, "calculated_alignment": "staggered (type II)", "layers": [{"material": "BiGa₀.₇₅Sc₀.₂₅O₃", "is_an_ordered_model_of_an_alloy": true, "strains_along_the_cell_vectors_in_the_plane_percent": [0.0, 0.0], "principal_strains_in_the_plane_percent": [-0.0, -0.0], "strain_along_the_growth_percent": -0.09, "mean_bonds_A": {"Ga–O": 2.005, "Sc–O": 2.092}, "mean_B_O_B_angles_degrees": {"in the plane": 149.9, "across the plane": 149.9}, "electronic_permittivity_r2scan": 6.21, "share_of_exact_exchange": 0.161, "orbitals_of_the_edges_r2scan": {"valence": {"O 2s": 0.005, "O 2p": 0.821, "Bi 6s": 0.162}, "conduction": {"O 2s": 0.132, "O 2p": 0.183, "Sc 3d": 0.043, "Bi 6p": 0.635}}, "gap_eV": {"r²SCAN": 3.199, "HSE06": 3.82, "dielectric-dependent hybrid": 3.892, "that hybrid with spin–orbit coupling": 3.271}, "structure_before_relaxing_A": {"symbols": ["O", "O", "O", "O", "O", "O", "O", "O", "O", "O", "O", "O", "Ga", "Ga", "Ga", "Sc", "Bi", "Bi", "Bi", "Bi"], "cell": [[5.538, 0.0, 0.0], [0.0, 5.538, 0.0], [0.0, 0.0, 7.832]], "positions": [[1.24605, 1.52295, -0.195798], [4.01505, 1.24605, 0.195798], [1.52295, 4.29195, -0.195798], [4.29195, 4.01505, 0.195798], [0.276903, 0.0, 1.958], [2.492097, 2.769, 1.958], [1.24605, 1.52295, 4.111798], [4.01505, 1.24605, 3.720202], [1.52295, 4.29195, 4.111798], [4.29195, 4.01505, 3.720202], [-0.276903, 0.0, 5.874], [3.045903, 2.769, 5.874], [0.0, 0.0, 0.0], [2.769, 2.769, 0.0], [0.0, 0.0, 3.916], [2.769, 2.769, 3.916], [2.769, 0.0, 1.958], [0.0, 2.769, 1.958], [2.769, 0.0, 5.874], [0.0, 2.769, 5.874]]}, "structure_after_relaxing_A": {"symbols": ["O", "O", "O", "O", "O", "O", "O", "O", "O", "O", "O", "O", "Ga", "Ga", "Ga", "Sc", "Bi", "Bi", "Bi", "Bi"], "cell": [[5.538, 0.0, 0.0], [0.0, 5.538, 0.0], [0.009237, -0.024021, 7.824872]], "positions": [[1.135437, 1.587035, 7.442532], [3.878526, 1.127496, 0.353725], [1.668711, 4.386483, 7.471147], [4.4118, 3.926944, 0.38234], [0.525343, 0.141693, 1.920606], [2.272881, 2.867055, 1.882626], [1.035271, 1.625695, 4.227293], [3.934045, 1.069045, 3.522038], [1.613192, 4.444934, 4.302834], [4.511966, 3.888284, 3.597579], [5.021894, -0.165714, 5.904266], [3.274356, 2.646924, 5.942246], [-0.0, -0.0, 0.0], [2.769, 2.769, -0.0], [0.004619, -0.012011, 3.912436], [2.773619, 2.756989, 3.912436], [2.835367, -0.208412, 1.896634], [-0.013399, 2.512231, 1.958693], [2.71187, 0.184391, 5.928238], [0.022636, 3.001748, 5.866179]]}}, {"material": "SrTiO₃", "is_an_ordered_model_of_an_alloy": false, "strains_along_the_cell_vectors_in_the_plane_percent": [0.25, 0.25], "principal_strains_in_the_plane_percent": [0.25, 0.25], "strain_along_the_growth_percent": -0.23, "mean_bonds_A": {"Ti–O": 1.958}, "mean_B_O_B_angles_degrees": {"in the plane": 174.8, "across the plane": 172.6}, "electronic_permittivity_r2scan": 5.65, "share_of_exact_exchange": 0.177, "orbitals_of_the_edges_r2scan": {"valence": {"O 2p": 0.995, "Ti 3d": 0.005}, "conduction": {"O 2p": 0.006, "Ti 3d": 0.994}}, "gap_eV": {"r²SCAN": 2.301, "HSE06": 3.377, "dielectric-dependent hybrid": 3.452, "that hybrid with spin–orbit coupling": 3.441}, "structure_before_relaxing_A": {"symbols": ["O", "O", "O", "O", "O", "O", "O", "O", "O", "O", "O", "O", "Ti", "Ti", "Ti", "Ti", "Sr", "Sr", "Sr", "Sr"], "cell": [[5.538, 0.0, 0.0], [0.0, 5.538, 0.0], [0.0, 0.0, 7.800145]], "positions": [[1.24605, 1.52295, -0.195007], [4.01505, 1.24605, 0.195007], [1.52295, 4.29195, -0.195007], [4.29195, 4.01505, 0.195007], [0.276896, 0.0, 1.950036], [2.492104, 2.769, 1.950036], [1.24605, 1.52295, 4.095079], [4.01505, 1.24605, 3.705066], [1.52295, 4.29195, 4.095079], [4.29195, 4.01505, 3.705066], [-0.276896, 0.0, 5.850109], [3.045896, 2.769, 5.850109], [0.0, 0.0, 0.0], [2.769, 2.769, 0.0], [0.0, 0.0, 3.900072], [2.769, 2.769, 3.900072], [2.769, 0.0, 1.950036], [0.0, 2.769, 1.950036], [2.769, 0.0, 5.850109], [0.0, 2.769, 5.850109]]}, "structure_after_relaxing_A": {"symbols": ["O", "O", "O", "O", "O", "O", "O", "O", "O", "O", "O", "O", "Ti", "Ti", "Ti", "Ti", "Sr", "Sr", "Sr", "Sr"], "cell": [[5.538, 0.0, 0.0], [0.0, 5.538, 0.0], [0.0, 0.0, 7.794399]], "positions": [[1.383568, 1.385461, 7.70518], [4.152568, 1.383539, 0.089219], [1.385432, 4.154461, 7.70518], [4.154432, 4.152539, 0.089219], [0.126317, 0.000328, 1.9486], [2.642683, 2.769328, 1.9486], [1.383568, 1.385461, 3.986418], [4.152568, 1.383539, 3.807981], [1.385432, 4.154461, 3.986418], [4.154432, 4.152539, 3.807981], [5.411683, -0.000328, 5.845799], [2.895317, 2.768672, 5.845799], [0.0, 0.0, 0.0], [2.769, 2.769, 0.0], [0.0, 0.0, 3.8972], [2.769, 2.769, 3.8972], [2.770928, -0.000257, 1.9486], [-0.001928, 2.768743, 1.9486], [2.767072, 0.000257, 5.845799], [0.001928, 2.769257, 5.845799]]}}], "superlattice": {"thicknesses_A": {"BiGa₀.₇₅Sc₀.₂₅O₃": 21.5, "SrTiO₃": 25.3}, "atoms_held": [1, 3, 6, 8, 11, 14, 17, 20, 23, 26, 29, 31, 34, 36, 39, 42, 45, 48, 51, 53, 56, 59, 63, 66, 70, 73, 76, 79, 82, 85, 89, 92, 95, 98, 102, 105, 108, 111, 115, 118], "structure_before_relaxing_A": {"symbols": ["O", "O", "O", "O", "O", "O", "O", "O", "O", "O", "O", "O", "O", "O", "O", "O", "O", "O", "O", "O", "O", "O", "O", "O", "O", "O", "O", "O", "O", "O", "O", "O", "O", "Ga", "Ga", "Ga", "Ga", "Ga", "Ga", "Ga", "Ga", "Sc", "Sc", "Sc", "Bi", "Bi", "Bi", "Bi", "Bi", "Bi", "Bi", "Bi", "Bi", "Bi", "Bi", "O", "O", "O", "O", "O", "O", "O", "O", "O", "O", "O", "O", "O", "O", "O", "O", "O", "O", "O", "O", "O", "O", "O", "O", "O", "O", "O", "O", "O", "O", "O", "O", "O", "O", "O", "O", "O", "O", "O", "Ti", "Ti", "Ti", "Ti", "Ti", "Ti", "Ti", "Ti", "Ti", "Ti", "Ti", "Ti", "Ti", "Sr", "Sr", "Sr", "Sr", "Sr", "Sr", "Sr", "Sr", "Sr", "Sr", "Sr", "Sr", "Sr"], "cell": [[5.538, 0.0, 0.0], [0.0, 5.538, 0.0], [0.025402, -0.066058, 46.850195]], "positions": [[1.151602, 1.544998, 46.467855], [1.135437, 1.587035, 7.442532], [1.144674, 1.563014, 15.267404], [3.887763, 1.103475, 8.178597], [3.897, 1.079454, 16.003469], [1.684876, 4.344446, 46.49647], [1.668711, 4.386483, 7.471147], [1.677948, 4.362462, 15.296019], [4.421037, 3.902923, 8.207212], [4.430274, 3.878902, 16.032084], [0.525343, 0.141693, 1.920606], [0.53458, 0.117672, 9.745478], [0.543817, 0.093651, 17.57035], [2.272881, 2.867055, 1.882626], [2.282118, 2.843034, 9.707498], [2.291355, 2.819013, 17.53237], [1.035271, 1.625695, 4.227293], [1.044508, 1.601674, 12.052165], [1.053745, 1.577653, 19.877037], [3.934045, 1.069045, 3.522038], [3.943282, 1.045024, 11.34691], [3.952519, 1.021003, 19.171782], [1.613192, 4.444934, 4.302834], [1.622429, 4.420913, 12.127706], [1.631666, 4.396892, 19.952578], [4.511966, 3.888284, 3.597579], [4.521203, 3.864263, 11.422451], [4.53044, 3.840242, 19.247323], [5.021894, 5.372286, 5.904266], [5.031131, 5.348265, 13.729138], [3.274356, 2.646924, 5.942246], [3.283593, 2.622903, 13.767118], [3.29283, 2.598882, 21.59199], [-0.0, 0.0, 0.0], [0.009237, 5.513979, 7.824872], [0.018474, 5.489958, 15.649744], [2.778237, 2.744979, 7.824872], [2.787474, 2.720958, 15.649744], [0.004619, 5.525989, 3.912436], [0.013856, 5.501968, 11.737308], [0.023093, 5.477947, 19.56218], [2.773619, 2.756989, 3.912436], [2.782856, 2.732968, 11.737308], [2.792093, 2.708947, 19.56218], [2.835367, 5.329588, 1.896634], [2.844604, 5.305567, 9.721506], [2.853841, 5.281546, 17.546378], [5.524601, 2.512231, 1.958693], [5.533838, 2.48821, 9.783565], [5.543075, 2.464189, 17.608437], [2.71187, 0.184391, 5.928238], [2.721107, 0.16037, 13.75311], [0.022636, 3.001748, 5.866179], [0.031873, 2.977727, 13.691051], [0.04111, 2.953706, 21.515923], [1.40897, 1.319403, 23.377779], [1.40897, 1.319403, 31.172178], [1.40897, 1.319403, 38.966577], [4.17797, 1.317481, 23.556217], [4.17797, 1.317481, 31.350616], [4.17797, 1.317481, 39.145015], [4.152568, 1.383539, 0.089219], [1.410834, 4.088403, 23.377779], [1.410834, 4.088403, 31.172178], [1.410834, 4.088403, 38.966577], [4.179834, 4.086481, 23.556217], [4.179834, 4.086481, 31.350616], [4.179834, 4.086481, 39.145015], [4.154432, 4.152539, 0.089219], [0.151719, 5.47227, 25.415598], [0.151719, 5.47227, 33.209997], [0.151719, 5.47227, 41.004396], [2.668085, 2.70327, 25.415598], [2.668085, 2.70327, 33.209997], [2.668085, 2.70327, 41.004396], [1.40897, 1.319403, 27.453416], [1.40897, 1.319403, 35.247815], [1.40897, 1.319403, 43.042214], [4.17797, 1.317481, 27.274979], [4.17797, 1.317481, 35.069378], [4.17797, 1.317481, 42.863777], [1.410834, 4.088403, 27.453416], [1.410834, 4.088403, 35.247815], [1.410834, 4.088403, 43.042214], [4.179834, 4.086481, 27.274979], [4.179834, 4.086481, 35.069378], [4.179834, 4.086481, 42.863777], [5.437085, 5.471614, 21.518398], [5.437085, 5.471614, 29.312797], [5.437085, 5.471614, 37.107196], [5.437085, 5.471614, 44.901595], [2.920719, 2.702614, 29.312797], [2.920719, 2.702614, 37.107196], [2.920719, 2.702614, 44.901595], [0.025402, 5.471942, 23.466998], [0.025402, 5.471942, 31.261397], [0.025402, 5.471942, 39.055796], [2.794402, 2.702942, 23.466998], [2.794402, 2.702942, 31.261397], [2.794402, 2.702942, 39.055796], [2.769, 2.769, -0.0], [0.025402, 5.471942, 27.364198], [0.025402, 5.471942, 35.158597], [0.025402, 5.471942, 42.952996], [2.794402, 2.702942, 27.364198], [2.794402, 2.702942, 35.158597], [2.794402, 2.702942, 42.952996], [2.79633, 5.471685, 25.415598], [2.79633, 5.471685, 33.209997], [2.79633, 5.471685, 41.004396], [0.023474, 2.702685, 25.415598], [0.023474, 2.702685, 33.209997], [0.023474, 2.702685, 41.004396], [2.792474, 5.472199, 21.518398], [2.792474, 5.472199, 29.312797], [2.792474, 5.472199, 37.107196], [2.792474, 5.472199, 44.901595], [0.02733, 2.703199, 29.312797], [0.02733, 2.703199, 37.107196], [0.02733, 2.703199, 44.901595]]}, "structure_after_relaxing_A": {"symbols": ["O", "O", "O", "O", "O", "O", "O", "O", "O", "O", "O", "O", "O", "O", "O", "O", "O", "O", "O", "O", "O", "O", "O", "O", "O", "O", "O", "O", "O", "O", "O", "O", "O", "Ga", "Ga", "Ga", "Ga", "Ga", "Ga", "Ga", "Ga", "Sc", "Sc", "Sc", "Bi", "Bi", "Bi", "Bi", "Bi", "Bi", "Bi", "Bi", "Bi", "Bi", "Bi", "O", "O", "O", "O", "O", "O", "O", "O", "O", "O", "O", "O", "O", "O", "O", "O", "O", "O", "O", "O", "O", "O", "O", "O", "O", "O", "O", "O", "O", "O", "O", "O", "O", "O", "O", "O", "O", "O", "O", "Ti", "Ti", "Ti", "Ti", "Ti", "Ti", "Ti", "Ti", "Ti", "Ti", "Ti", "Ti", "Ti", "Sr", "Sr", "Sr", "Sr", "Sr", "Sr", "Sr", "Sr", "Sr", "Sr", "Sr", "Sr", "Sr"], "cell": [[5.538, 0.0, 0.0], [0.0, 5.538, 0.0], [0.025402, -0.066058, 46.850195]], "positions": [[1.272571, 1.497657, 46.634108], [1.135437, 1.587035, 7.442532], [1.115982, 1.578474, 15.281556], [3.887763, 1.103475, 8.178597], [3.866751, 1.064599, 15.977545], [1.664081, 4.31359, 46.677214], [1.668711, 4.386483, 7.471147], [1.658806, 4.360512, 15.288877], [4.421037, 3.902923, 8.207212], [4.384926, 3.913051, 16.045778], [0.474216, 0.120202, 1.934795], [0.53458, 0.117672, 9.745478], [0.516645, 0.113582, 17.541683], [2.362641, 2.924271, 1.908441], [2.282118, 2.843034, 9.707498], [2.309539, 2.786306, 17.513848], [1.034409, 1.633447, 4.17925], [1.044508, 1.601674, 12.052165], [1.038678, 1.577614, 19.756721], [4.014079, 1.140364, 3.475059], [3.943282, 1.045024, 11.34691], [3.943662, 0.977237, 19.181565], [1.614987, 4.453341, 4.31614], [1.622429, 4.420913, 12.127706], [1.532891, 4.286054, 19.915978], [4.528512, 3.871019, 3.658953], [4.521203, 3.864263, 11.422451], [4.522193, 3.820394, 19.370877], [5.01919, 5.366559, 5.909321], [5.031131, 5.348265, 13.729138], [3.267229, 2.660446, 5.952665], [3.283593, 2.622903, 13.767118], [3.155919, 2.631258, 21.585866], [0.013103, -0.056624, -0.020149], [0.009237, 5.513979, 7.824872], [0.00701, 5.482003, 15.632399], [2.778237, 2.744979, 7.824872], [2.799577, 2.729673, 15.643936], [-0.009704, 5.510733, 3.912392], [0.013856, 5.501968, 11.737308], [0.039658, 5.487514, 19.546641], [2.77575, 2.752178, 3.927507], [2.782856, 2.732968, 11.737308], [2.789725, 2.674465, 19.557614], [2.732244, 5.222271, 1.735648], [2.844604, 5.305567, 9.721506], [2.883763, 5.283802, 17.513223], [5.456551, 2.414504, 2.048851], [5.533838, 2.48821, 9.783565], [5.625675, 2.409998, 17.631116], [2.690618, 0.168112, 5.94174], [2.721107, 0.16037, 13.75311], [-0.004627, 3.015104, 5.84067], [0.031873, 2.977727, 13.691051], [0.057982, 3.084217, 21.35536], [1.432664, 1.268202, 23.374889], [1.40897, 1.319403, 31.172178], [1.432036, 1.286442, 38.952785], [4.195421, 1.307618, 23.711946], [4.17797, 1.317481, 31.350616], [4.19944, 1.330327, 39.150269], [3.985345, 1.228778, 0.243529], [1.393924, 4.032934, 23.282154], [1.410834, 4.088403, 31.172178], [1.390416, 4.052788, 38.955667], [4.136782, 4.105012, 23.686261], [4.179834, 4.086481, 31.350616], [4.153195, 4.095355, 39.152313], [4.308728, 3.990776, 0.268126], [0.233789, 5.418116, 25.434494], [0.151719, 5.47227, 33.209997], [0.175265, 5.45866, 40.997122], [2.602215, 2.70126, 25.443868], [2.668085, 2.70327, 33.209997], [2.637846, 2.681483, 40.998786], [1.443944, 1.271798, 27.492754], [1.40897, 1.319403, 35.247815], [1.412916, 1.29889, 43.064606], [4.222149, 1.32642, 27.251496], [4.17797, 1.317481, 35.069378], [4.188471, 1.319391, 42.821889], [1.395777, 4.045101, 27.513168], [1.410834, 4.088403, 35.247815], [1.402984, 4.058074, 43.057052], [4.159465, 4.095037, 27.275739], [4.179834, 4.086481, 35.069378], [4.154692, 4.084935, 42.809371], [5.260594, 5.33829, 21.558875], [5.42275, 5.470932, 29.321426], [5.437085, 5.471614, 37.107196], [5.357002, 5.433141, 44.883421], [2.943168, 2.684594, 29.324109], [2.920719, 2.702614, 37.107196], [3.007367, 2.68882, 44.897867], [0.018484, 5.611001, 23.50968], [0.025402, 5.471942, 31.261397], [0.028853, 5.513254, 39.06557], [2.830548, 2.803993, 23.495399], [2.794402, 2.702942, 31.261397], [2.791313, 2.742844, 39.037304], [2.710754, 2.69121, -0.068761], [0.032881, 5.545874, 27.378065], [0.025402, 5.471942, 35.158597], [0.018129, 5.545085, 42.980091], [2.785624, 2.780195, 27.374607], [2.794402, 2.702942, 35.158597], [2.795435, 2.773303, 42.909462], [2.8003, 5.542918, 25.467734], [2.79633, 5.471685, 33.209997], [2.794363, 5.517809, 40.982527], [0.031586, 2.784919, 25.431425], [0.023474, 2.702685, 33.209997], [0.022137, 2.748612, 40.989184], [2.782508, 5.587575, 21.600747], [2.797354, 5.493932, 29.332009], [2.792474, 5.472199, 37.107196], [2.798277, 5.514126, 44.824236], [0.022276, 2.722555, 29.326021], [0.02733, 2.703199, 37.107196], [0.011267, 2.767788, 44.871117]]}}, "run_times": ["r²SCAN relaxation of a strained layer in the DFT code, 4 runs (20 atoms): 34 to 98 s each on 16 vCPUs (Intel Xeon).", "r²SCAN bands and permittivity of a strained layer in the DFT code, 2 runs (20 atoms): 61 to 264 s each on 16 vCPUs (AMD EPYC, Intel Xeon).", "r²SCAN, HSE06, dielectric-dependent hybrid and spin–orbit levels of a strained layer in the DFT code, 2 runs (20 atoms): 122 to 313 s each on 16 vCPUs (Intel Xeon).", "r²SCAN relaxation of the superlattice (120 atoms): 400 s on 16 vCPUs (Intel Xeon)."]}